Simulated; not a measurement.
{"formula": "VWRhIr", "space_group": "I-4m2", "property": "Bader charges", "method": {"name": "r²SCAN, with Bader's analysis of the density", "program": "our DFT code", "known_error": "In our tests on over 100 crystals, our DFT code's and VASP's mean charges of an element differed by 0.01 e in the median, and by about 0.3 e at most, in perchlorates, where our DFT code's match a calculation with all the electrons."}, "notes": ["A Bader charge is not an oxidation state: in a salt it's usually smaller, and in an alloy it also counts how the atoms share the space.", "Our own script averages the atoms' charges, and gives any maximum of the density on a bond between two like atoms of a non-metal or metalloid to those atoms.", "Electrons between the atoms, as in an electride, count as an atom's unless the density has a maximum there.", "The values leave out spin–orbit coupling."], "structure": {"cell": {"a": 3.864, "c": 7.582}, "sites": [["V", "2a", 0, 0, 0], ["W", "2b", 0, 0, 0.5], ["Rh", "2c", 0, 0.5, 0.25], ["Ir", "2d", 0, 0.5, 0.75]], "relaxed_in": "r²SCAN", "starting_structure": "a calculated one from the Alexandria database"}, "values": {"mean_charges_e": {"V": 1.14, "W": 0.72, "Rh": -0.7, "Ir": -1.17}, "mean_basin_volumes_Å3": {"V": 9.2, "W": 14.1, "Rh": 15.3, "Ir": 18.0}}, "ground_state": {"method": "r²SCAN", "program": "our DFT code", "energy_above_hull_meV_per_atom": 39, "magnetic_order": "none"}, "run_times": {"this_property": ["Our DFT code, r²SCAN single point with Bader charges (4 atoms, 3,456 k-points): 29 s on 4 vCPUs (AMD EPYC)."]}}